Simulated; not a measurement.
{"formula": "Mn4OF8", "space_group": "Cc", "property": "orbital make-up of the electronic states", "method": {"name": "r²SCAN+U (U = 1.7 eV on Mn), with Löwdin's projections of the states", "program": "our DFT code", "known_error": "In our tests on eleven compounds of Cr to Ni, VASP's U, which acts on other orbitals than our DFT code's, gave the d states 1 to 9 points more of the valence edge, in one made the lowest empty state another band's, and moved the d states' centre up by up to 0.4 eV and the anion's p down by up to 0.6 in the five where those were compared, while another choice of orbitals often changes a share by 10 to 60% of itself."}, "notes": ["Our DFT code projects the states on free atoms' orbitals, made orthogonal by Löwdin's method, and our own script averages over energy, so counts and shares are approximate.", "A shell's centre is the mean energy of the middle 80% of its filled states, over all its element's atoms, and its marks are the means around their 10% and 90% points. Its count includes its share of the bonds, so a formally empty shell has one too.", "What a shell has below the lowest energy that is counted, as in the 2s bands of N, O and F, is left out, so its count can be short.", "Energies are from the valence-band top, and states are counted down to −12 eV. A shell may have gaps between its marks, so its centre is a mean and needn't be a level. Weight in a distant band can pull a mark far out, and the centre too.", "The U lowers the filled states of the shell that it acts on and raises the empty ones, so these figures depend on its size.", "The shares of the highest filled and the lowest empty state are means over any states that are degenerate with them. Those within 0.3 eV can differ, since a flatter band nearby can outweigh that state.", "The rest of the states lies in shells that aren't named, such as most elements' outer s, or in no orbital, as between the atoms. Most metals' empty p shells aren't projected on, so their neighbours' counts and shares take in part of that weight.", "The remaining notes are on the crystal's structure and ground state.", "In our tests on five chlorides and bromides, the gap in r²SCAN with a U was up to 1.5 eV too narrow. We have tested no fluoride, whose gap may be several eV too narrow.", "r²SCAN+U can choose the wrong magnetic order, or give one to a crystal that really has none."], "caution": "The crystal's structure or ground state is in some doubt; see the notes after the results.", "structure": {"cell": {"a": 9.86, "b": 5.072, "c": 14.268, "beta": 94.32}, "sites": [["Mn", "4a", 0, 0.0162, 0], ["Mn", "4a", 0.0099, 0.0137, 0.3009], ["Mn", "4a", 0.1867, 0.421, 0.4186], ["Mn", "4a", 0.1858, 0.4699, 0.6548], ["O", "4a", 0.0002, 0.2313, 0.4055], ["F", "4a", 0.0325, 0.2244, 0.7041], ["F", "4a", 0.0362, 0.3132, 0.0762], ["F", "4a", 0.1604, 0.1597, 0.5504], ["F", "4a", 0.1402, 0.1927, 0.8832], ["F", "4a", 0.161, 0.2815, 0.2694], ["F", "4a", 0.3098, 0.4231, 0.0421], ["F", "4a", 0.3539, 0.3422, 0.7358], ["F", "4a", 0.3824, 0.287, 0.4053]], "relaxed_in": "r²SCAN+U (U = 1.7 eV on Mn)", "starting_structure": "a calculated one from the Materials Project"}, "values": {"filled_shells": {"Mn 3d": {"electrons_per_atom": 5.0, "centre_eV": -2.75, "lower_mark_eV": -5.8, "upper_mark_eV": -0.6}, "O 2p": {"electrons_per_atom": 5.0, "centre_eV": -3.06, "lower_mark_eV": -5.7, "upper_mark_eV": -0.7}, "F 2p": {"electrons_per_atom": 5.7, "centre_eV": -4.28, "lower_mark_eV": -5.9, "upper_mark_eV": -2.4}}, "shares_within_0.3_eV_of_the_valence_band_top_percent": {"Mn 3d": 59, "F 2p": 19, "O 2p": 18, "the rest": 3}, "shares_within_0.3_eV_of_the_conduction_band_bottom_percent": {"Mn 3d": 57, "F 2p": 19, "O 2p": 18, "the rest": 6}, "shares_of_the_highest_filled_state_percent": {"Mn 3d": 65, "F 2p": 24, "O 2p": 8, "the rest": 3}, "shares_of_the_lowest_empty_state_percent": {"Mn 3d": 58, "F 2p": 19, "O 2p": 16, "the rest": 7}}, "ground_state": {"method": "r²SCAN+U", "program": "our DFT code", "energy_above_hull_meV_per_atom": 82, "magnetic_order": "antiferromagnetic"}, "notes_on_the_results": {"notes": ["The remaining notes are on the crystal's structure and ground state.", "The crystal's relaxation moved far from the starting structure.", "The electrons with a U may settle in several states, and this is the lowest that a search found in this cell."]}, "run_times": {"this_property": ["Our DFT code, r²SCAN+U single point with density of states (52 atoms, 45 k-points, 264-point k-mesh for the density of states, spin-polarised): 6.4 min on 16 vCPUs (AMD EPYC)."]}}